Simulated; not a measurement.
{"series": "dissociative adsorption, as the crystal changes (reaction: Sb(CH₃)₃(g) → Sb(CH₃)₂* + CH₃*; face: (110); cover of the other sites: none; site: two bonded surface atoms)", "what_changes": "the crystal", "about": "These values are gathered from the members' own records, and the series may have further members that aren't given here. A pair of members is compared in the methods that have both. The methods disagree on it if two put it in opposite orders, each by more than any stated margin, and it's otherwise too close to tell if one is within that margin. Signs are counted likewise. A percentage is null where the mean size is within the margin. Agreement between methods doesn't show that they're right.", "quantities": [{"quantity": "the barrier from the lowest earlier minimum on the surface to the saddle, in eV", "methods_and_checks": ["Plane-wave PAW DFT on slabs in VASP 6.6.1, with no zero-point terms. A learned potential proposed the structures, r²SCAN+rVV10 converged them, and any other method is a single point on those. This sort of step missed our check against measurements. Against 3 measured activation energies of hydrides' and HCl's sticking on Si(001) and Ge(001), with zero-point terms added and the lowest of our mechanisms for each, r²SCAN+rVV10 was off by 0.33 eV on average (98% of their mean size), and too low in each. On the same structures the error was 0.26 eV (77%) in HSE06-D3(BJ), 0.21 eV (62%) in rev-vdW-DF2, 0.19 eV (57%) in RPBE. An apparent activation energy of sticking is only a rough measure of the saddle's energy from the gas. These checks, and any counts of repeated searches, are from calculations in our DFT code, another code. On our DFT code's structures for 81 cases, VASP's barriers and energies differed from that code's by a mean 0.016 eV in r²SCAN+rVV10 (1.4% of their mean size), by 0.009 eV or less in HSE06-D3(BJ) and RPBE (under 1%), and by 0.031 eV in rev-vdW-DF2 (3%). In the 38 quickest of 64 cases that were repeated whole, r²SCAN+rVV10's values differed by a median 0.013 eV (1%). But three of those searches ended with another path or site, and had values up to fourfold, or 1.5 eV, apart. RPBE has no dispersion term, so can put a state that dispersion binds, as it does a large adsorbed molecule, far too high. The methods' agreement is therefore also counted without it."], "members": [{"member": "AlAs, at two bonded surface atoms (bare Al and bare As)", "note": "Its own record lists a doubt. In its lowest product a fragment is also bonded to a further atom of the surface, and other members may have missed such a form.", "r²SCAN+rVV10": 1.58, "HSE06-D3(BJ)": 1.69, "rev-vdW-DF2": 1.45, "RPBE": 1.52}, {"member": "GaP, at two bonded surface atoms (bare Ga and bare P)", "note": "Its own record lists a doubt. In its lowest product a fragment is also bonded to a further atom of the surface, and other members may have missed such a form.", "r²SCAN+rVV10": 1.78, "HSE06-D3(BJ)": 1.87, "rev-vdW-DF2": 1.64, "RPBE": 1.68}, {"member": "InP, at two bonded surface atoms (bare In and bare P)", "note": "Its own record lists a doubt.", "r²SCAN+rVV10": 1.92, "HSE06-D3(BJ)": 2.0, "rev-vdW-DF2": 1.78, "RPBE": 1.84}], "agreement": {"margin": 0.03, "all methods but RPBE": {"on_each_member's_sign": {"agree": 3, "disagree": 0}, "on_each_pair's_order": {"agree": 3, "disagree": 0}}, "all methods": {"on_each_member's_sign": {"agree": 3, "disagree": 0}, "on_each_pair's_order": {"agree": 3, "disagree": 0}}, "HSE06-D3(BJ) against r²SCAN+rVV10": {"on_each_member's_sign": {"agree": 3, "disagree": 0}, "on_each_pair's_order": {"agree": 3, "disagree": 0}, "mean_difference": 0.0933, "mean_absolute_difference_as_percent_of_the_mean_size": 5.3, "mean_absolute_difference_in_changes_between_members_as_percent_of_their_mean_size": 8.8}, "rev-vdW-DF2 against r²SCAN+rVV10": {"on_each_member's_sign": {"agree": 3, "disagree": 0}, "on_each_pair's_order": {"agree": 3, "disagree": 0}, "mean_difference": -0.137, "mean_absolute_difference_as_percent_of_the_mean_size": 7.8, "mean_absolute_difference_in_changes_between_members_as_percent_of_their_mean_size": 2.9}, "RPBE against r²SCAN+rVV10": {"on_each_member's_sign": {"agree": 3, "disagree": 0}, "on_each_pair's_order": {"agree": 3, "disagree": 0}, "mean_difference": -0.08, "mean_absolute_difference_as_percent_of_the_mean_size": 4.5, "mean_absolute_difference_in_changes_between_members_as_percent_of_their_mean_size": 11.8}}}, {"quantity": "the largest rise on the whole way from the reactants to the products, any desorption included, in eV", "methods_and_checks": ["Plane-wave PAW DFT on slabs in VASP 6.6.1, with no zero-point terms. A learned potential proposed the structures, r²SCAN+rVV10 converged them, and any other method is a single point on those. This sort of step missed our check against measurements. Against 3 measured activation energies of hydrides' and HCl's sticking on Si(001) and Ge(001), with zero-point terms added and the lowest of our mechanisms for each, r²SCAN+rVV10 was off by 0.33 eV on average (98% of their mean size), and too low in each. On the same structures the error was 0.26 eV (77%) in HSE06-D3(BJ), 0.21 eV (62%) in rev-vdW-DF2, 0.19 eV (57%) in RPBE. An apparent activation energy of sticking is only a rough measure of the saddle's energy from the gas. These checks, and any counts of repeated searches, are from calculations in our DFT code, another code. On our DFT code's structures for 81 cases, VASP's barriers and energies differed from that code's by a mean 0.016 eV in r²SCAN+rVV10 (1.4% of their mean size), by 0.009 eV or less in HSE06-D3(BJ) and RPBE (under 1%), and by 0.031 eV in rev-vdW-DF2 (3%). In the 38 quickest of 64 cases that were repeated whole, r²SCAN+rVV10's values differed by a median 0.013 eV (1%). But three of those searches ended with another path or site, and had values up to fourfold, or 1.5 eV, apart. RPBE has no dispersion term, so can put a state that dispersion binds, as it does a large adsorbed molecule, far too high. The methods' agreement is therefore also counted without it."], "members": [{"member": "AlAs, at two bonded surface atoms (bare Al and bare As)", "note": "Its own record lists a doubt. In its lowest product a fragment is also bonded to a further atom of the surface, and other members may have missed such a form.", "r²SCAN+rVV10": 1.58, "HSE06-D3(BJ)": 1.69, "rev-vdW-DF2": 1.45, "RPBE": 1.52}, {"member": "GaP, at two bonded surface atoms (bare Ga and bare P)", "note": "Its own record lists a doubt. In its lowest product a fragment is also bonded to a further atom of the surface, and other members may have missed such a form.", "r²SCAN+rVV10": 1.78, "HSE06-D3(BJ)": 1.87, "rev-vdW-DF2": 1.64, "RPBE": 1.68}, {"member": "InP, at two bonded surface atoms (bare In and bare P)", "note": "Its own record lists a doubt.", "r²SCAN+rVV10": 1.92, "HSE06-D3(BJ)": 2.0, "rev-vdW-DF2": 1.78, "RPBE": 1.84}], "agreement": {"margin": 0.03, "all methods but RPBE": {"on_each_member's_sign": {"agree": 3, "disagree": 0}, "on_each_pair's_order": {"agree": 3, "disagree": 0}}, "all methods": {"on_each_member's_sign": {"agree": 3, "disagree": 0}, "on_each_pair's_order": {"agree": 3, "disagree": 0}}, "HSE06-D3(BJ) against r²SCAN+rVV10": {"on_each_member's_sign": {"agree": 3, "disagree": 0}, "on_each_pair's_order": {"agree": 3, "disagree": 0}, "mean_difference": 0.0933, "mean_absolute_difference_as_percent_of_the_mean_size": 5.3, "mean_absolute_difference_in_changes_between_members_as_percent_of_their_mean_size": 8.8}, "rev-vdW-DF2 against r²SCAN+rVV10": {"on_each_member's_sign": {"agree": 3, "disagree": 0}, "on_each_pair's_order": {"agree": 3, "disagree": 0}, "mean_difference": -0.137, "mean_absolute_difference_as_percent_of_the_mean_size": 7.8, "mean_absolute_difference_in_changes_between_members_as_percent_of_their_mean_size": 2.9}, "RPBE against r²SCAN+rVV10": {"on_each_member's_sign": {"agree": 3, "disagree": 0}, "on_each_pair's_order": {"agree": 3, "disagree": 0}, "mean_difference": -0.08, "mean_absolute_difference_as_percent_of_the_mean_size": 4.5, "mean_absolute_difference_in_changes_between_members_as_percent_of_their_mean_size": 11.8}}}, {"quantity": "the saddle's energy from the gas, in eV", "methods_and_checks": ["Plane-wave PAW DFT on slabs in VASP 6.6.1, with no zero-point terms. A learned potential proposed the structures, r²SCAN+rVV10 converged them, and any other method is a single point on those. This sort of step missed our check against measurements. Against 3 measured activation energies of hydrides' and HCl's sticking on Si(001) and Ge(001), with zero-point terms added and the lowest of our mechanisms for each, r²SCAN+rVV10 was off by 0.33 eV on average (98% of their mean size), and too low in each. On the same structures the error was 0.26 eV (77%) in HSE06-D3(BJ), 0.21 eV (62%) in rev-vdW-DF2, 0.19 eV (57%) in RPBE. An apparent activation energy of sticking is only a rough measure of the saddle's energy from the gas. These checks, and any counts of repeated searches, are from calculations in our DFT code, another code. On our DFT code's structures for 81 cases, VASP's barriers and energies differed from that code's by a mean 0.016 eV in r²SCAN+rVV10 (1.4% of their mean size), by 0.009 eV or less in HSE06-D3(BJ) and RPBE (under 1%), and by 0.031 eV in rev-vdW-DF2 (3%). In the 38 quickest of 64 cases that were repeated whole, r²SCAN+rVV10's values differed by a median 0.013 eV (1%). But three of those searches ended with another path or site, and had values up to fourfold, or 1.5 eV, apart. RPBE has no dispersion term, so can put a state that dispersion binds, as it does a large adsorbed molecule, far too high. The methods' agreement is therefore also counted without it."], "members": [{"member": "AlAs, at two bonded surface atoms (bare Al and bare As)", "note": "Its own record lists a doubt. In its lowest product a fragment is also bonded to a further atom of the surface, and other members may have missed such a form.", "r²SCAN+rVV10": 0.31, "HSE06-D3(BJ)": 0.15, "rev-vdW-DF2": 0.34, "RPBE": 1.17}, {"member": "GaP, at two bonded surface atoms (bare Ga and bare P)", "note": "Its own record lists a doubt. In its lowest product a fragment is also bonded to a further atom of the surface, and other members may have missed such a form.", "r²SCAN+rVV10": 0.56, "HSE06-D3(BJ)": 0.39, "rev-vdW-DF2": 0.56, "RPBE": 1.46}, {"member": "InP, at two bonded surface atoms (bare In and bare P)", "note": "Its own record lists a doubt.", "r²SCAN+rVV10": 0.81, "HSE06-D3(BJ)": 0.64, "rev-vdW-DF2": 0.8, "RPBE": 1.63}], "agreement": {"margin": 0.03, "all methods but RPBE": {"on_each_member's_sign": {"agree": 3, "disagree": 0}, "on_each_pair's_order": {"agree": 3, "disagree": 0}}, "all methods": {"on_each_member's_sign": {"agree": 3, "disagree": 0}, "on_each_pair's_order": {"agree": 3, "disagree": 0}}, "HSE06-D3(BJ) against r²SCAN+rVV10": {"on_each_member's_sign": {"agree": 3, "disagree": 0}, "on_each_pair's_order": {"agree": 3, "disagree": 0}, "mean_difference": -0.167, "mean_absolute_difference_as_percent_of_the_mean_size": 29.8, "mean_absolute_difference_in_changes_between_members_as_percent_of_their_mean_size": 2.0}, "rev-vdW-DF2 against r²SCAN+rVV10": {"on_each_member's_sign": {"agree": 3, "disagree": 0}, "on_each_pair's_order": {"agree": 3, "disagree": 0}, "mean_difference": 0.00667, "mean_absolute_difference_as_percent_of_the_mean_size": 2.4, "mean_absolute_difference_in_changes_between_members_as_percent_of_their_mean_size": 8.0}, "RPBE against r²SCAN+rVV10": {"on_each_member's_sign": {"agree": 3, "disagree": 0}, "on_each_pair's_order": {"agree": 3, "disagree": 0}, "mean_difference": 0.86, "mean_absolute_difference_as_percent_of_the_mean_size": 153.6, "mean_absolute_difference_in_changes_between_members_as_percent_of_their_mean_size": 16.0}}}, {"quantity": "the adsorption energy, in eV", "methods_and_checks": ["Plane-wave PAW DFT on slabs in VASP 6.6.1, with no zero-point terms. A learned potential proposed the structures, r²SCAN+rVV10 converged them, and any other method is a single point on those. This sort of step missed our check against measurements. Against 3 measured activation energies of hydrides' and HCl's sticking on Si(001) and Ge(001), with zero-point terms added and the lowest of our mechanisms for each, r²SCAN+rVV10 was off by 0.33 eV on average (98% of their mean size), and too low in each. On the same structures the error was 0.26 eV (77%) in HSE06-D3(BJ), 0.21 eV (62%) in rev-vdW-DF2, 0.19 eV (57%) in RPBE. An apparent activation energy of sticking is only a rough measure of the saddle's energy from the gas. These checks, and any counts of repeated searches, are from calculations in our DFT code, another code. On our DFT code's structures for 81 cases, VASP's barriers and energies differed from that code's by a mean 0.016 eV in r²SCAN+rVV10 (1.4% of their mean size), by 0.009 eV or less in HSE06-D3(BJ) and RPBE (under 1%), and by 0.031 eV in rev-vdW-DF2 (3%). In the 38 quickest of 64 cases that were repeated whole, r²SCAN+rVV10's values differed by a median 0.013 eV (1%). But three of those searches ended with another path or site, and had values up to fourfold, or 1.5 eV, apart. RPBE has no dispersion term, so can put a state that dispersion binds, as it does a large adsorbed molecule, far too high. The methods' agreement is therefore also counted without it."], "members": [{"member": "AlAs, at two bonded surface atoms (bare Al and bare As)", "note": "Its own record lists a doubt. In its lowest product a fragment is also bonded to a further atom of the surface, and other members may have missed such a form.", "r²SCAN+rVV10": -1.27, "HSE06-D3(BJ)": -1.54, "rev-vdW-DF2": -1.12, "RPBE": -0.35}, {"member": "GaP, at two bonded surface atoms (bare Ga and bare P)", "note": "Its own record lists a doubt. In its lowest product a fragment is also bonded to a further atom of the surface, and other members may have missed such a form.", "r²SCAN+rVV10": -1.22, "HSE06-D3(BJ)": -1.48, "rev-vdW-DF2": -1.08, "RPBE": -0.22}, {"member": "InP, at two bonded surface atoms (bare In and bare P)", "note": "Its own record lists a doubt.", "r²SCAN+rVV10": -1.11, "HSE06-D3(BJ)": -1.36, "rev-vdW-DF2": -0.98, "RPBE": -0.21}], "agreement": {"margin": 0.03, "all methods but RPBE": {"on_each_member's_sign": {"agree": 3, "disagree": 0}, "on_each_pair's_order": {"agree": 3, "disagree": 0}}, "all methods": {"on_each_member's_sign": {"agree": 3, "disagree": 0}, "on_each_pair's_order": {"agree": 2, "disagree": 0, "too_close_to_tell": 1}}, "HSE06-D3(BJ) against r²SCAN+rVV10": {"on_each_member's_sign": {"agree": 3, "disagree": 0}, "on_each_pair's_order": {"agree": 3, "disagree": 0}, "mean_difference": -0.26, "mean_absolute_difference_as_percent_of_the_mean_size": 21.7, "mean_absolute_difference_in_changes_between_members_as_percent_of_their_mean_size": 12.5}, "rev-vdW-DF2 against r²SCAN+rVV10": {"on_each_member's_sign": {"agree": 3, "disagree": 0}, "on_each_pair's_order": {"agree": 3, "disagree": 0}, "mean_difference": 0.14, "mean_absolute_difference_as_percent_of_the_mean_size": 11.7, "mean_absolute_difference_in_changes_between_members_as_percent_of_their_mean_size": 12.5}, "RPBE against r²SCAN+rVV10": {"on_each_member's_sign": {"agree": 3, "disagree": 0}, "on_each_pair's_order": {"agree": 2, "disagree": 0, "too_close_to_tell": 1}, "mean_difference": 0.94, "mean_absolute_difference_as_percent_of_the_mean_size": 78.3, "mean_absolute_difference_in_changes_between_members_as_percent_of_their_mean_size": 62.5}}}, {"quantity": "the reaction energy, in eV", "methods_and_checks": ["Plane-wave PAW DFT on slabs in VASP 6.6.1, with no zero-point terms. A learned potential proposed the structures, r²SCAN+rVV10 converged them, and any other method is a single point on those. This sort of step missed our check against measurements. Against 3 measured activation energies of hydrides' and HCl's sticking on Si(001) and Ge(001), with zero-point terms added and the lowest of our mechanisms for each, r²SCAN+rVV10 was off by 0.33 eV on average (98% of their mean size), and too low in each. On the same structures the error was 0.26 eV (77%) in HSE06-D3(BJ), 0.21 eV (62%) in rev-vdW-DF2, 0.19 eV (57%) in RPBE. An apparent activation energy of sticking is only a rough measure of the saddle's energy from the gas. These checks, and any counts of repeated searches, are from calculations in our DFT code, another code. On our DFT code's structures for 81 cases, VASP's barriers and energies differed from that code's by a mean 0.016 eV in r²SCAN+rVV10 (1.4% of their mean size), by 0.009 eV or less in HSE06-D3(BJ) and RPBE (under 1%), and by 0.031 eV in rev-vdW-DF2 (3%). In the 38 quickest of 64 cases that were repeated whole, r²SCAN+rVV10's values differed by a median 0.013 eV (1%). But three of those searches ended with another path or site, and had values up to fourfold, or 1.5 eV, apart. RPBE has no dispersion term, so can put a state that dispersion binds, as it does a large adsorbed molecule, far too high. The methods' agreement is therefore also counted without it."], "members": [{"member": "AlAs, at two bonded surface atoms (bare Al and bare As)", "note": "Its own record lists a doubt. In its lowest product a fragment is also bonded to a further atom of the surface, and other members may have missed such a form.", "r²SCAN+rVV10": -1.75, "HSE06-D3(BJ)": -2.1, "rev-vdW-DF2": -1.62, "RPBE": -0.63}, {"member": "GaP, at two bonded surface atoms (bare Ga and bare P)", "note": "Its own record lists a doubt. In its lowest product a fragment is also bonded to a further atom of the surface, and other members may have missed such a form.", "r²SCAN+rVV10": -1.64, "HSE06-D3(BJ)": -1.98, "rev-vdW-DF2": -1.52, "RPBE": -0.41}, {"member": "InP, at two bonded surface atoms (bare In and bare P)", "note": "Its own record lists a doubt.", "r²SCAN+rVV10": -1.33, "HSE06-D3(BJ)": -1.65, "rev-vdW-DF2": -1.23, "RPBE": -0.25}], "agreement": {"margin": 0.03, "all methods but RPBE": {"on_each_member's_sign": {"agree": 3, "disagree": 0}, "on_each_pair's_order": {"agree": 3, "disagree": 0}}, "all methods": {"on_each_member's_sign": {"agree": 3, "disagree": 0}, "on_each_pair's_order": {"agree": 3, "disagree": 0}}, "HSE06-D3(BJ) against r²SCAN+rVV10": {"on_each_member's_sign": {"agree": 3, "disagree": 0}, "on_each_pair's_order": {"agree": 3, "disagree": 0}, "mean_difference": -0.337, "mean_absolute_difference_as_percent_of_the_mean_size": 21.4, "mean_absolute_difference_in_changes_between_members_as_percent_of_their_mean_size": 7.1}, "rev-vdW-DF2 against r²SCAN+rVV10": {"on_each_member's_sign": {"agree": 3, "disagree": 0}, "on_each_pair's_order": {"agree": 3, "disagree": 0}, "mean_difference": 0.117, "mean_absolute_difference_as_percent_of_the_mean_size": 7.4, "mean_absolute_difference_in_changes_between_members_as_percent_of_their_mean_size": 7.1}, "RPBE against r²SCAN+rVV10": {"on_each_member's_sign": {"agree": 3, "disagree": 0}, "on_each_pair's_order": {"agree": 3, "disagree": 0}, "mean_difference": 1.14, "mean_absolute_difference_as_percent_of_the_mean_size": 72.7, "mean_absolute_difference_in_changes_between_members_as_percent_of_their_mean_size": 35.7}}}]}